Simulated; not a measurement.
{"formula": "Zr6Pt7Al16", "space_group": "Fm-3m", "property": "phonon spectrum", "method": {"name": "harmonic phonons by finite displacements in r²SCAN", "program": "The DFT code for the forces and phonopy 4.13 for the interpolation, with our own scripts for the force constants and sums", "known_error": "In our tests on crystals that r²SCAN makes metals without moments, the entropy at 298 K was typically 2% from the measured one and at worst 13% too low (13 crystals), the highest optical frequency at Γ, without any longitudinal shift, typically 4% and at worst 14% (14), and the zone's boundary wasn't tested."}, "notes": ["The force constants are from frozen waves at 3 distinct wavevectors, on a superlattice that is at least 17 Å across.", "The electrons are smeared by 0.15 eV, which weakens any anomaly that comes from the Fermi surface.", "The sums over the modes are given whether or not the crystal survives to each temperature, and leave out anharmonicity, thermal expansion and the electrons' part.", "The k-points can move a metal's low modes far: in our tests a denser mesh raised one by half in one metal, and made a large imaginary one real in another.", "An instability that the Fermi surface causes between the calculated wavevectors could be missed, as could a weak one to a uniform strain.", "The Debye temperature is that of a Debye spectrum with the same mean frequency, and can lie far from the usual one, which rests on the sound waves.", "The dispersion's lines are in the reciprocal axes of the conventional cell, and run from Γ up to the wave that doubles the primitive cell. A point with * is interpolated, which is least sure for the lowest branches, and can make a real mode imaginary.", "The values leave out spin–orbit coupling."], "structure": {"cell": {"a": 12.353}, "sites": [["Zr", "24e", 0.3137, 0, 0], ["Pt", "4a", 0, 0, 0], ["Pt", "24d", 0, 0.25, 0.25], ["Al", "32f", 0.1202, 0.1202, 0.1202], ["Al", "32f", 0.3341, 0.3341, 0.3341]], "relaxed_in": "r²SCAN", "starting_structure": "a calculated one from the Materials Project"}, "values": {"has_imaginary_modes": false, "highest_frequency_cm-1": 411, "optical_frequencies_at_gamma_cm-1": [68, 68, 68, 77, 77, 78, 78, 78, 104, 104, 104, 107, 107, 107, 118, 118, 125, 125, 125, 138, 142, 142, 142, 145, 145, 145, 155, 155, 155, 158, 178, 178, 178, 183, 183, 183, 205, 205, 208, 208, 208, 223, 231, 231, 231, 250, 250, 250, 252, 252, 252, 260, 260, 263, 274, 274, 274, 275, 275, 275, 286, 286, 286, 297, 297, 297, 316, 363, 363, 363, 370, 370, 370, 380, 380, 386, 393, 393, 393, 402, 402, 402, 405, 405], "frequencies_at_zone_boundary_cm-1": {"X": [48, 67, 67, 75, 75, 81, 82, 88, 93, 93, 96, 99, 99, 104, 104, 112, 112, 117, 120, 120, 121, 121, 124, 127, 134, 134, 139, 139, 142, 145, 145, 156, 157, 176, 176, 181, 182, 182, 185, 202, 213, 215, 218, 218, 227, 228, 228, 237, 238, 238, 252, 256, 258, 260, 260, 263, 268, 268, 273, 274, 274, 283, 283, 283, 283, 288, 295, 295, 320, 332, 341, 358, 362, 363, 363, 363, 363, 385, 388, 388, 395, 395, 398, 404, 404, 409, 411], "L": [60, 60, 65, 65, 67, 67, 73, 88, 90, 90, 97, 102, 104, 104, 107, 107, 112, 118, 118, 121, 121, 126, 127, 131, 138, 138, 144, 144, 145, 145, 145, 155, 160, 176, 179, 179, 181, 181, 185, 210, 211, 211, 215, 215, 223, 223, 238, 238, 240, 243, 250, 260, 260, 260, 261, 267, 269, 269, 271, 276, 277, 277, 278, 278, 283, 283, 295, 295, 307, 336, 351, 360, 360, 363, 363, 364, 370, 387, 387, 393, 393, 394, 402, 402, 407, 407, 409]}, "dispersion_cm-1": {"(ζ, 0, 0)": {"ζ = 0": [0, 0, 0, 68, 68, 68, 77, 77, 78, 78, 78, 104, 104, 104, 107, 107, 107, 118, 118, 125, 125, 125, 138, 142, 142, 142, 145, 145, 145, 155, 155, 155, 158, 178, 178, 178, 183, 183, 183, 205, 205, 208, 208, 208, 223, 231, 231, 231, 250, 250, 250, 252, 252, 252, 259, 259, 263, 274, 274, 274, 275, 275, 275, 286, 286, 286, 297, 297, 297, 316, 363, 363, 363, 370, 370, 370, 380, 380, 386, 393, 393, 393, 402, 402, 402, 405, 405], "ζ = 1/2*": [45, 45, 60, 66, 72, 72, 75, 78, 83, 83, 92, 104, 104, 105, 107, 107, 109, 115, 117, 122, 122, 127, 128, 138, 138, 139, 144, 144, 146, 150, 150, 154, 159, 177, 177, 180, 182, 182, 184, 203, 210, 211, 213, 213, 226, 231, 231, 236, 242, 242, 248, 251, 259, 260, 261, 261, 269, 271, 273, 275, 275, 277, 279, 279, 285, 285, 296, 296, 305, 326, 360, 362, 362, 364, 365, 367, 367, 383, 384, 394, 394, 396, 400, 403, 403, 406, 409], "ζ = 1": [48, 67, 67, 75, 75, 81, 82, 88, 93, 93, 96, 99, 99, 104, 104, 112, 112, 117, 120, 120, 121, 121, 124, 127, 134, 134, 139, 139, 142, 145, 145, 156, 157, 176, 176, 181, 182, 182, 185, 202, 213, 215, 218, 218, 227, 228, 228, 237, 238, 238, 252, 256, 258, 260, 260, 263, 268, 268, 273, 274, 274, 283, 283, 283, 283, 288, 295, 295, 320, 332, 341, 358, 362, 363, 363, 363, 363, 385, 388, 388, 395, 395, 398, 404, 404, 409, 411]}, "(ζ, ζ, 0)": {"ζ = 0": [0, 0, 0, 68, 68, 68, 77, 77, 78, 78, 78, 104, 104, 104, 107, 107, 107, 118, 118, 125, 125, 125, 138, 142, 142, 142, 145, 145, 145, 155, 155, 155, 158, 178, 178, 178, 183, 183, 183, 205, 205, 208, 208, 208, 223, 231, 231, 231, 250, 250, 250, 252, 252, 252, 259, 259, 263, 274, 274, 274, 275, 275, 275, 286, 286, 286, 297, 297, 297, 316, 363, 363, 363, 370, 370, 370, 380, 380, 386, 393, 393, 393, 402, 402, 402, 405, 405], "ζ = 1/2*": [51, 61, 65, 66, 73, 75, 75, 83, 84, 88, 101, 103, 105, 105, 106, 108, 111, 111, 118, 118, 122, 127, 128, 134, 135, 138, 142, 144, 145, 146, 148, 153, 159, 176, 178, 179, 181, 183, 184, 207, 210, 211, 215, 216, 223, 230, 233, 237, 240, 243, 253, 254, 258, 258, 262, 267, 269, 269, 272, 275, 276, 277, 279, 282, 282, 287, 292, 296, 309, 332, 353, 360, 361, 362, 363, 365, 367, 384, 389, 392, 393, 396, 398, 402, 406, 407, 410], "ζ = 1": [48, 67, 67, 75, 75, 81, 82, 88, 93, 93, 96, 99, 99, 104, 104, 112, 112, 117, 120, 120, 121, 121, 124, 127, 134, 134, 139, 139, 142, 145, 145, 156, 157, 176, 176, 181, 182, 182, 185, 202, 213, 215, 218, 218, 227, 228, 228, 237, 238, 238, 252, 256, 258, 260, 260, 263, 268, 268, 273, 274, 274, 283, 283, 283, 283, 288, 295, 295, 320, 332, 341, 358, 362, 363, 363, 363, 363, 385, 388, 388, 395, 395, 398, 404, 404, 409, 411]}, "(ζ, ζ, ζ)": {"ζ = 0": [0, 0, 0, 68, 68, 68, 77, 77, 78, 78, 78, 104, 104, 104, 107, 107, 107, 118, 118, 125, 125, 125, 138, 142, 142, 142, 145, 145, 145, 155, 155, 155, 158, 178, 178, 178, 183, 183, 183, 205, 205, 208, 208, 208, 223, 231, 231, 231, 250, 250, 250, 252, 252, 252, 259, 259, 263, 274, 274, 274, 275, 275, 275, 286, 286, 286, 297, 297, 297, 316, 363, 363, 363, 370, 370, 370, 380, 380, 386, 393, 393, 393, 402, 402, 402, 405, 405], "ζ = 1/4*": [37, 37, 63, 69, 69, 71, 72, 72, 84, 84, 87, 103, 105, 106, 106, 108, 108, 116, 116, 122, 122, 126, 131, 139, 140, 140, 144, 144, 149, 150, 150, 154, 159, 177, 179, 179, 182, 182, 184, 207, 207, 209, 213, 213, 226, 226, 232, 236, 243, 243, 250, 253, 257, 257, 264, 264, 264, 272, 275, 275, 276, 277, 277, 277, 284, 284, 296, 296, 302, 325, 361, 361, 363, 366, 366, 368, 369, 383, 383, 394, 394, 397, 402, 402, 404, 406, 406], "ζ = 1/2": [60, 60, 65, 65, 67, 67, 73, 88, 90, 90, 97, 102, 104, 104, 107, 107, 112, 118, 118, 121, 121, 126, 127, 131, 138, 138, 144, 144, 145, 145, 145, 155, 160, 176, 179, 179, 181, 181, 185, 210, 211, 211, 215, 215, 223, 223, 238, 238, 240, 243, 250, 260, 260, 260, 261, 267, 269, 269, 271, 276, 277, 277, 278, 278, 283, 283, 295, 295, 307, 336, 351, 360, 360, 363, 363, 364, 370, 387, 387, 393, 393, 394, 402, 402, 407, 407, 409]}}, "density_of_states": {"bin_width_cm-1": 25, "percent_of_modes": [0, 1, 6, 6, 12, 11, 3, 7, 7, 6, 11, 9, 1, 2, 7, 7, 5]}, "mean_frequency_cm-1": 221, "mean_frequency_by_element_cm-1": {"Zr": 159, "Pt": 110, "Al": 293}, "debye_temperature_of_the_mean_frequency_K": 424, "widest_gap_cm-1": 17, "branch_groups": [{"branches": 33, "range_cm-1": [0, 160], "kinetic_energy_percent": {"Pt": 60, "Zr": 32}}, {"branches": 6, "range_cm-1": [176, 185], "kinetic_energy_percent": {"Zr": 90}}, {"branches": 48, "range_cm-1": [202, 411], "kinetic_energy_percent": {"Al": 94}}], "zero_point_energy_meV_per_atom": 41.1, "vibrational_free_energy_meV_per_atom": {"50 K": 41, "100 K": 38, "200 K": 23, "298 K": -1, "600 K": -117, "1000 K": -330}, "vibrational_entropy_J_per_K_mol_atoms": {"50 K": 2.3, "100 K": 8.3, "200 K": 19.6, "298 K": 28.1, "600 K": 44.5, "1000 K": 57.0}, "isochoric_heat_capacity_J_per_K_mol_atoms": {"50 K": 5.1, "100 K": 12.5, "200 K": 19.8, "298 K": 22.3, "600 K": 24.2, "1000 K": 24.7}, "isochoric_specific_heat_at_298_K_J_per_g_K": 0.276, "mean_on_site_force_constant_N_per_m": {"Zr": 154, "Pt": 167, "Al": 146}, "rms_displacement_along_one_axis_at_298_K_Å": {"Zr": 0.073, "Pt": 0.067, "Al": 0.072}, "rms_displacement_along_one_axis_at_0_K_Å": {"Zr": 0.037, "Pt": 0.03, "Al": 0.049}}, "ground_state": {"method": "r²SCAN", "program": "dft", "energy_above_hull_meV_per_atom": 0, "magnetic_order": "none"}, "notes_on_the_results": {"notes": ["The zone's boundary is listed only where a wave doubles the cell. The softest mode there has 67% of its kinetic energy on Zr and 27% on Pt, and moves the atoms mostly across the wavevector. Zr moves furthest."]}, "run_times": {"this_property": ["r²SCAN single point, 28 runs: from 12 s (29 atoms, 6×6×6 k-mesh) to 3.1 min (58 atoms, 108 k-points) on 16 vCPUs (AMD EPYC), summing to 59 min.", "phonopy, phonon spectrum and thermal properties from given force constants (29 atoms): 2 s on 4 vCPUs (AMD EPYC).", "phonopy, phonon density of states from given force constants (29 atoms): 2 s on 4 vCPUs (AMD EPYC).", "phonopy, phonon dispersion from given force constants (29 atoms): 2 s on 4 vCPUs (AMD EPYC).", "Together these used 16 vCPU-hours."]}}